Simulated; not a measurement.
{"formula": "BaIrO3", "space_group": "Pm-3m", "property": "sound speeds, the Debye temperature, and rough estimates of the thermal conductivity", "method": {"name": "Christoffel's equation for sound, starting from the crystal as relaxed in LAK", "program": "VASP 6.6.1", "run_in": "LAK", "by_quantity": ["Debye temperature, longitudinal speed of sound, transverse speed of sound: LAK, from the elastic constants"], "in_general": "The elastic constants, from strained cells in the ground state's own method, give the speeds and the Debye temperature. Cahill's model gives the conductivity of a glass, and Slack's formula a rough one for the crystal, with no scattering calculated and the anharmonicity guessed from Poisson's ratio. In our test on 51 measured crystals, with r²SCAN's elastic constants, Slack's was typically off by a factor of 2.6, either way. The ground state's own program gives the stresses. Our own scripts fit the elastic constants to them, and apply the published formulas.", "caveats": ["The ground state's runs didn't search the filling of the open d or f shell, so a state of lower energy, perhaps with a gap, may have been missed."]}, "values": {"longitudinal_sound_speed_of_a_polycrystal_in_km/s": 5.27, "shear_sound_speed_of_a_polycrystal_in_km/s": 2.7, "Debye_mean_of_the_sound_speeds_in_km/s": 3.01, "highest_sound_speed_in_any_direction_in_km/s": 5.47, "lowest_sound_speed_in_any_direction_in_km/s": 2.33, "acoustic_impedance_of_a_polycrystal_in_MRayl": 48.7, "Debye_temperature_from_the_elastic_constants_in_K": 376, "least_lattice_thermal_conductivity_at_300_K_by_Cahill's_model_in_W/(m_K)": 0.93, "lattice_thermal_conductivity_at_300_K_by_Slack's_formula_in_W/(m_K)": null}, "structure": {"cell": {"a": 4.079}, "sites": [["Ba", "1a", 0, 0, 0], ["Ir", "1b", 0.5, 0.5, 0.5], ["O", "3c", 0, 0.5, 0.5]], "relaxed_in": "LAK", "starting_structure": "a calculated one from the Materials Project"}, "notes_on_the_results": {"notes": ["Sound, from the elastic constants by VASP's LAK: in a polycrystal 5.27 km/s lengthwise and 2.70 in shear, from a bulk modulus of 167 GPa, a shear modulus of 67.2 GPa and a density of 9.24 g/cm³. Its acoustic impedance is 48.7 MRayl.", "The three waves' speeds in km/s are 5.04, 2.97 and 2.97 along a. Over all directions they range from 2.33 to 5.47.", "Debye temperature: 376 K, from a mean speed of 3.01 km/s, which is over the single crystal's directions and weights the slowest waves most.", "Cahill's model gives 0.93 W/(m K) at 300 K for the conductivity that its lattice would have as a glass, which is roughly the least that it could have.", "In LAK it is a metal, whose electrons carry and scatter heat, so Slack's estimate is left out."]}, "run_times": {"this_calculation": ["The learned potential PET-OMat, finite-difference Hessian to precondition DFT's relaxation, 5 runs (10 atoms): 1 s each on 4 vCPUs (Intel Xeon), summing to 5 s.", "VASP, LAK relaxation in a fixed cell for the elastic constants, 4 runs (10 atoms, 1,372 k-points, spin-polarised, 1 step): 6.1 to 15 min each on 32 vCPUs, summing to 42 min.", "VASP, LAK relaxation in a fixed cell for the elastic constants (10 atoms, 1,372 k-points, spin-polarised, 1 step): 5.7 min on 16 vCPUs (AMD EPYC).", "Together these used 24 vCPU-hours."]}}